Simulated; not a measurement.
{"material": "amorphous SiO₂/largely crystalline HfO₂ with an oxide layer of 50% Mg and 50% Y", "family": "dipole layers between amorphous silica and largely crystalline hafnia", "design": {"dopant": "Mg", "codopant": "Y", "share": 50}, "added_cations_1e14_per_cm2": {"Mg": 3.63, "Y": 3.63}, "method": "Learned potentials made this structure. NEP89 quenched the two films, and PET-MAD relaxed them, and then, with every mass set to 25 u, melted the middle of the stack at 5000 K, held it at 3200 K for 4.5 ps, cooled it to 1400 K in 9 ps and then to 100 K, and relaxed it. r²SCAN at 500 eV (PAW, Γ point, dipole correction) then relaxed it for up to 12 steps, towards 0.12 eV/Å. Atoms tagged 0 stayed where the potentials put them, and those tagged 2 moved as one body. The undoped stacks' and crystalline oxides' values were calculated beforehand in the DFT code, with the same PAW files. A threshold shift is the vacuum step of a blank, which is the same stack with a layer of HfO₂, less this stack's.", "check_against_measurements": "This method missed its check: for six elements, differences between mean shifts were 0.32 V off, where 0.25 was allowed and predicting no change gives 0.44. That supports a large change's direction, and not its size. The other quantities are unchecked. Measured with Y alone, in other stacks: −0.14 V for 0.1 nm of its oxide, and −0.22 V for 0.7 nm (Zheng et al., IEEE Transactions on Electron Devices, 2022).", "limits": "There is no silicon channel, gate metal or fixed charge, and the layer was put at the interface by hand. The potentials have no explicit long-range electrostatics. PET-MAD's energies favour large dipoles more than r²SCAN's do, so it probably exaggerates differences between layers. The slab's free faces can set its gap. The melt's height is fixed by an assumed volume for each oxide, which the added thickness mostly repeats.", "note": "This is one small glass. Its step scatters from glass to glass by 0.6 to 1.2 V, depending on the layer, so only the mean of many is a prediction. A state's shares are as the DFT code divides it among the atoms, and another division would give other shares.", "zero_of_the_shifts": "The blank only adds HfO₂ to HfO₂, which should shift nothing, yet its vacuum step lies 0.26 ± 0.05 V from that of the stack with no layer, for an unknown cause. So the zero of these shifts is unsure by about that much, and those from the blank were mostly more negative than the measured ones.", "threshold_shift_of_all_cells_V": {"mean": -0.422, "standard_error": 0.072, "cells": 128, "mean_from_the_stack_with_no_layer": -0.158}, "r2SCAN": {"vacuum_step_hafnia_less_silica_eV": -1.195, "slab_gap_eV": 4.311, "highest_filled_state_shares": {"O": 0.94, "Si": 0.03, "Hf": 0.01, "Y": 0.01, "Mg": 0.0}, "lowest_empty_state_shares": {"O": 0.39, "Si": 0.0, "Hf": 0.61, "Y": 0.0, "Mg": 0.0}, "threshold_shift_V": -0.143, "largest_force_left_eV_per_angstrom": 0.057, "dopants": {"Mg": {"effective_coordination_number": 4.13, "oxygen_bond_angstrom": 2.003, "share_of_its_oxygens_on_Si": 0.62, "share_of_its_oxygens_on_Hf": 0.38}, "Y": {"effective_coordination_number": 5.33, "oxygen_bond_angstrom": 2.269, "share_of_its_oxygens_on_Si": 0.43, "share_of_its_oxygens_on_Hf": 0.81}}, "Si_O_Si_bridges": 40, "oxygens_on_one_Si": 16, "O_O_bonds": 0}, "structure_from_the_learned_potentials": {"cell_angstrom": [10.5, 10.5, 29.0], "elements": "O Si O O O O Si O O O Si O O O Si O O Si O Si O Si O O O Si O Si Si O Si Si O O O O Si O O O O O Si O O O O O Si Si Si Si O O O O O O O O Si O O Si Si Si O O Si O Si O Hf O O O Hf Hf Hf O O O Hf Hf O O O Hf Hf O O Hf O O O O Hf O O Hf Hf Hf O O O O O O Hf O Hf O O O O O Hf O Hf Hf O Hf O Hf O O O O O O Hf O Hf O O O O O Hf Hf O O O O O Y O O Mg O Mg O Y O Mg Y O O Y O O Mg", "tags": "101011110110010110111010100010111101110000100001001010100100000101101100222222211122122112121111122112221122211121212121212121212211221212111211111111111111111111", "positions_angstrom": [[5.934, 5.749, 15.575], [9.276, 6.598, 9.002], [1.227, 10.005, 10.323], [2.996, 5.014, 5.285], [9.064, 2.938, 10.373], [9.065, 6.767, 12.97], [10.376, 5.084, 15.646], [10.432, 7.997, 14.725], [1.563, 6.036, 7.016], [8.566, 6.332, 10.434], [10.313, 9.967, 11.176], [9.256, 2.443, 7.569], [2.486, 1.594, 9.009], [7.189, 8.23, 12.029], [8.118, 1.306, 7.458], [9.702, 8.458, 11.034], [0.514, 4.76, 11.185], [5.619, 5.34, 8.556], [3.179, 0.974, 11.342], [2.633, 0.296, 9.981], [6.052, 3.104, 13.688], [3.418, 9.474, 7.539], [2.792, 3.205, 12.895], [8.483, 7.932, 8.483], [2.053, 0.846, 13.608], [4.455, 5.193, 5.988], [5.246, 6.572, 5.625], [1.819, 4.564, 6.352], [5.583, 8.378, 12.337], [4.248, 5.209, 7.645], [2.182, 1.842, 12.317], [0.168, 3.375, 10.472], [8.885, 5.786, 15.693], [0.88, 2.18, 11.361], [0.328, 7.123, 8.948], [3.604, 5.373, 14.43], [0.109, 6.914, 13.531], [3.14, 5.583, 11.256], [0.644, 3.569, 8.856], [4.739, 2.2, 7.702], [10.146, 8.079, 6.574], [4.772, 8.794, 6.963], [8.554, 7.482, 11.608], [6.522, 4.073, 8.036], [7.016, 1.912, 6.424], [3.622, 9.763, 9.141], [6.17, 6.789, 8.083], [7.182, 1.576, 11.69], [5.922, 2.996, 6.946], [5.887, 7.631, 6.71], [8.14, 1.574, 10.348], [8.675, 8.676, 7.058], [3.889, 1.846, 15.484], [8.685, 10.321, 7.106], [9.2, 0.361, 10.422], [0.257, 4.085, 6.249], [2.465, 3.141, 6.873], [10.04, 3.51, 15.748], [2.119, 8.528, 7.392], [7.323, 1.287, 8.873], [10.026, 3.853, 7.702], [3.101, 0.407, 6.806], [5.366, 3.873, 5.686], [5.01, 6.117, 14.201], [0.922, 7.451, 7.455], [6.911, 1.769, 13.301], [5.213, 7.738, 13.904], [9.201, 5.213, 8.103], [4.695, 5.893, 11.33], [5.482, 5.165, 10.125], [3.167, 1.871, 7.554], [7.318, 8.254, 6.22], [9.783, 2.417, 22.186], [8.428, 9.421, 23.646], [3.177, 5.917, 23.656], [8.428, 5.916, 23.648], [9.796, 5.916, 22.179], [7.126, 4.164, 23.285], [9.795, 9.418, 22.177], [0.477, 5.403, 14.146], [6.791, 9.473, 16.502], [6.883, 2.548, 16.604], [1.881, 7.666, 23.286], [7.133, 7.667, 23.277], [6.585, 7.422, 18.382], [8.369, 0.681, 21.696], [5.978, 2.419, 23.714], [7.666, 0.701, 15.88], [8.179, 7.97, 19.579], [3.119, 4.159, 21.705], [1.595, 7.917, 18.359], [1.873, 0.669, 23.293], [9.293, 7.673, 17.927], [5.064, 0.901, 18.075], [9.933, 4.364, 18.272], [7.032, 9.724, 19.37], [5.381, 9.306, 18.088], [0.725, 2.417, 23.715], [5.648, 4.165, 21.901], [5.801, 2.712, 18.4], [3.113, 4.033, 19.513], [4.543, 5.917, 22.183], [0.4, 4.164, 21.903], [5.988, 5.922, 23.706], [2.183, 2.59, 18.358], [7.235, 2.365, 19.7], [3.132, 7.669, 21.702], [5.647, 0.671, 21.901], [4.531, 2.418, 22.192], [9.732, 2.36, 19.984], [3.13, 1.159, 17.087], [4.396, 5.839, 19.879], [5.989, 9.416, 23.707], [8.83, 1.016, 17.674], [5.658, 7.669, 21.889], [4.875, 7.495, 11.184], [7.126, 0.67, 23.285], [4.364, 4.152, 17.826], [4.543, 9.419, 22.185], [0.673, 10.096, 14.594], [3.169, 2.42, 23.674], [3.111, 7.442, 19.575], [8.37, 4.158, 21.697], [8.516, 4.07, 19.614], [0.736, 5.921, 23.71], [4.302, 9.056, 19.832], [3.177, 9.42, 23.657], [1.795, 5.655, 19.642], [0.399, 0.671, 21.902], [3.118, 0.681, 21.707], [5.477, 5.876, 17.694], [2.299, 8.99, 14.84], [1.875, 4.164, 23.292], [8.42, 2.419, 23.665], [1.264, 0.757, 16.389], [0.41, 7.668, 21.893], [0.932, 5.802, 16.642], [8.383, 7.669, 21.692], [8.442, 0.676, 19.602], [0.273, 6.29, 18.465], [9.513, 9.454, 20.064], [0.735, 9.414, 23.709], [4.505, 2.728, 20.053], [9.263, 6.06, 20.037], [1.263, 7.095, 12.47], [7.648, 3.946, 15.163], [3.772, 9.756, 16.795], [6.929, 4.65, 18.463], [2.101, 5.052, 12.896], [8.271, 2.023, 14.214], [1.436, 6.398, 10.682], [4.096, 7.364, 17.651], [8.515, 8.02, 15.921], [5.5, 5.52, 12.732], [2.531, 8.17, 16.591], [0.099, 2.339, 17.545], [9.24, 10.082, 15.431], [10.408, 10.213, 12.746], [4.046, 10.266, 14.286], [6.32, 0.538, 14.231], [4.941, 9.798, 12.413], [4.16, 3.353, 14.25]]}, "structure_after_r2SCAN": {"cell_angstrom": [10.5, 10.5, 29.0], "elements": "O Si O O O O Si O O O Si O O O Si O O Si O Si O Si O O O Si O Si Si O Si Si O O O O Si O O O O O Si O O O O O Si Si Si Si O O O O O O O O Si O O Si Si Si O O Si O Si O Hf O O O Hf Hf Hf O O O Hf Hf O O O Hf Hf O O Hf O O O O Hf O O Hf Hf Hf O O O O O O Hf O Hf O O O O O Hf O Hf Hf O Hf O Hf O O O O O O Hf O Hf O O O O O Hf Hf O O O O O Y O O Mg O Mg O Y O Mg Y O O Y O O Mg", "tags": "101011110110010110111010100010111101110000100001001010100100000101101100222222211122122112121111122112221122211121212121212121212211221212111211111111111111111111", "positions_angstrom": [[6.098, 5.862, 15.406], [9.276, 6.598, 9.002], [1.26, 10.015, 10.272], [2.996, 5.014, 5.285], [9.062, 3.006, 10.363], [9.141, 6.953, 12.972], [10.528, 5.084, 15.485], [10.642, 8.017, 14.712], [1.563, 6.036, 7.016], [8.589, 6.35, 10.448], [10.349, 10.003, 11.107], [9.256, 2.443, 7.569], [2.486, 1.594, 9.009], [7.242, 8.309, 11.951], [8.118, 1.306, 7.458], [9.714, 8.516, 10.922], [0.528, 4.846, 11.125], [5.619, 5.34, 8.556], [3.184, 1.009, 11.338], [2.659, 0.308, 9.978], [6.132, 3.186, 13.564], [3.418, 9.474, 7.539], [2.892, 3.305, 12.788], [8.483, 7.932, 8.483], [2.054, 1.007, 13.577], [4.455, 5.193, 5.988], [5.246, 6.572, 5.625], [1.819, 4.564, 6.352], [5.637, 8.454, 12.2], [4.248, 5.209, 7.645], [2.209, 1.953, 12.268], [0.164, 3.444, 10.462], [9.048, 5.795, 15.574], [0.893, 2.267, 11.348], [0.328, 7.123, 8.948], [3.701, 5.492, 14.359], [0.226, 7.011, 13.451], [3.19, 5.665, 11.183], [0.644, 3.569, 8.856], [4.739, 2.2, 7.702], [10.146, 8.079, 6.574], [4.772, 8.794, 6.963], [8.602, 7.554, 11.562], [6.522, 4.073, 8.036], [7.016, 1.912, 6.424], [3.622, 9.763, 9.141], [6.17, 6.789, 8.083], [7.173, 1.601, 11.586], [5.922, 2.996, 6.946], [5.887, 7.631, 6.71], [8.172, 1.618, 10.299], [8.675, 8.676, 7.058], [3.991, 1.939, 15.337], [8.685, 10.321, 7.106], [9.274, 0.445, 10.362], [0.257, 4.085, 6.249], [2.465, 3.141, 6.873], [10.214, 3.506, 15.524], [2.119, 8.528, 7.392], [7.323, 1.287, 8.873], [10.026, 3.853, 7.702], [3.101, 0.407, 6.806], [5.366, 3.873, 5.686], [5.104, 6.231, 14.103], [0.922, 7.451, 7.455], [6.954, 1.833, 13.18], [5.267, 7.842, 13.769], [9.201, 5.213, 8.103], [4.746, 5.953, 11.267], [5.518, 5.143, 10.115], [3.167, 1.871, 7.554], [7.318, 8.254, 6.22], [10.012, 2.499, 21.921], [8.657, 9.503, 23.381], [3.406, 5.999, 23.391], [8.657, 5.999, 23.382], [10.025, 5.998, 21.914], [7.355, 4.247, 23.02], [10.024, 9.5, 21.912], [0.566, 5.463, 13.975], [6.956, 9.524, 16.29], [7.059, 2.625, 16.404], [2.11, 7.749, 23.021], [7.362, 7.75, 23.012], [6.8, 7.504, 18.158], [8.598, 0.763, 21.431], [6.207, 2.501, 23.449], [7.816, 0.757, 15.688], [8.406, 8.057, 19.327], [3.348, 4.242, 21.44], [1.787, 7.997, 18.106], [2.102, 0.751, 23.028], [9.499, 7.749, 17.686], [5.266, 0.97, 17.873], [10.11, 4.436, 18.014], [7.249, 9.803, 19.123], [5.574, 9.382, 17.853], [0.954, 2.499, 23.45], [5.877, 4.247, 21.636], [5.993, 2.795, 18.177], [3.307, 4.115, 19.261], [4.772, 6.0, 21.918], [0.629, 4.247, 21.638], [6.217, 6.004, 23.441], [2.372, 2.664, 18.164], [7.443, 2.436, 19.45], [3.361, 7.752, 21.436], [5.876, 0.753, 21.636], [4.76, 2.501, 21.927], [9.948, 2.432, 19.721], [3.307, 1.206, 16.939], [4.62, 5.934, 19.619], [6.218, 9.498, 23.442], [9.012, 1.092, 17.424], [5.887, 7.751, 21.624], [4.955, 7.541, 11.055], [7.355, 0.752, 23.02], [4.554, 4.232, 17.587], [4.772, 9.501, 21.92], [0.8, 10.143, 14.496], [3.398, 2.502, 23.409], [3.303, 7.532, 19.324], [8.599, 4.24, 21.432], [8.715, 4.147, 19.359], [0.965, 6.003, 23.445], [4.502, 9.142, 19.6], [3.406, 9.502, 23.392], [2.01, 5.745, 19.391], [0.628, 0.754, 21.637], [3.347, 0.763, 21.442], [5.661, 5.965, 17.537], [2.46, 9.065, 14.614], [2.104, 4.246, 23.027], [8.649, 2.501, 23.4], [1.436, 0.739, 16.295], [0.639, 7.75, 21.628], [1.149, 5.765, 16.435], [8.612, 7.752, 21.427], [8.644, 0.745, 19.348], [0.477, 6.368, 18.206], [9.739, 9.539, 19.803], [0.964, 9.497, 23.444], [4.7, 2.811, 19.81], [9.494, 6.135, 19.784], [1.335, 7.217, 12.354], [7.789, 4.017, 14.958], [3.978, 9.83, 16.544], [7.12, 4.73, 18.255], [2.19, 5.139, 12.811], [8.358, 2.072, 14.023], [1.483, 6.455, 10.602], [4.293, 7.461, 17.424], [8.623, 8.041, 15.711], [5.57, 5.602, 12.651], [2.739, 8.248, 16.348], [0.294, 2.395, 17.351], [9.348, 10.107, 15.229], [10.481, 10.21, 12.671], [4.126, 10.39, 14.085], [6.375, 0.612, 14.108], [5.019, 9.881, 12.224], [4.258, 3.474, 14.156]]}, "run_times": ["melt and quench of 2 cells with the learned potential PET-MAD, 64 runs (162 atoms): 3,751 to 5,517 s each on 4 vCPUs (AMD EPYC).", "r²SCAN relaxation, 128 runs (162 atoms): 134 to 1,151 s each on 16 vCPUs (AMD EPYC, Intel Xeon).", "HSE06 single point, 4 runs (162 atoms): 426 to 586 s each on 16 vCPUs (AMD EPYC)."]}